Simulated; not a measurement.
{"formula": "Cu5AlSi2", "space_group": "Pbam", "property": "relaxed structure and formation energy", "method": {"name": "r²SCAN", "program": "dft", "known_error": "On alloys and other crystals with few anions or none in our tests, it missed measured formation enthalpies by 0.05 eV per atom and volumes by 1.5% on average. Its competing phases and elements may have used any of our builds. Put on one zero, their energies agreed within 0.13 meV per atom in nine of ten, but about one magnetic run in fifty ended in another state."}, "notes": ["A learned potential took the relaxation's first steps, and DFT finished it. No distortion of lower symmetry was looked for, except any that an order of spins or orbitals brings, so the crystal may be unstable against one.", "The hull is built from a list of measured and predicted phases of these elements, in the same method. Most of those were relaxed by a learned potential and then loosely by DFT, which in a few left the potential's cell as it was.", "In our tests the cohesive energies of 22 transition metals missed by 0.4 eV per atom on average, and a compound carries its elements' errors in proportion.", "The states at the Fermi level are averaged over about 0.1 eV.", "A label such as Cu1 counts that element's sites, in the structure's order.", "The formation energy is relative to fcc Cu, fcc Al and diamond Si.", "Our list of phases has no other structure of this formula, so none was compared."], "structure": {"cell": {"a": 5.177, "b": 10.293, "c": 3.656}, "sites": [["Cu", "2a", 0, 0, 0], ["Cu", "4g", 0.0024, 0.2505, 0], ["Cu", "4h", 0.247, 0.6244, 0.5], ["Al", "2c", 0, 0.5, 0], ["Si", "4h", 0.2362, 0.8692, 0.5]], "relaxed_in": "r²SCAN", "before_relaxation": {"source": "a calculated one from the Alexandria database", "space_group": "Pbam", "cell": {"a": 5.287, "b": 10.525, "c": 3.618}, "sites": [["Cu", "2a", 0, 0, 0], ["Cu", "4g", 0.0023, 0.2518, 0], ["Cu", "4h", 0.2484, 0.6238, 0.5], ["Al", "2c", 0, 0.5, 0], ["Si", "4h", 0.2357, 0.868, 0.5]]}}, "values": {"formation_energy_eV_per_atom": -0.037, "energy_above_hull_meV_per_atom": 91, "cohesive_energy_eV_per_atom": 4.09, "band_gap_eV": 0.0, "states_at_fermi_level_per_eV_per_atom": 0.26, "unenhanced_sommerfeld_coefficient_mJ_per_K2_per_mol_of_atoms": 0.62, "density_g_per_cm3": 6.83, "volume_Å3_per_atom": 12.18, "magnetic_order": "none", "dimensions_of_bonding": 3, "is_polar": false, "nearest_neighbours_Å": {"Cu–Si": 2.52, "Cu–Al": 2.57}, "neighbours": {"Cu1": "4 Si at 2.58 Å, 6 Cu (2 at 2.58 and 4 at 2.59 Å) and 2 Al at 2.59 Å [cuboctahedron]", "Cu2": "4 Si (2 at 2.53 and 2 at 2.58 Å), 1 Al at 2.57 Å and 7 Cu (3 at 2.58 and 4 at 2.59 Å) [cuboctahedron]", "Cu3": "4 Si at 2.52 to 2.65 Å, 2 Al at 2.57 Å and 6 Cu (2 at 2.58 and 4 at 2.59 Å) [cuboctahedron]", "Al": "8 Cu (6 at 2.57 and 2 at 2.59 Å) and 4 Si at 2.65 Å [cuboctahedron]", "Si": "10 Cu at 2.52 to 2.65 Å and 2 Al at 2.65 Å [cuboctahedron]"}, "shortest_distances_of_other_pairs_Å": {"Si–Si": 3.57, "Al–Al": 3.66}, "lowest_mixture_of_other_formulas": [{"formula": "Cu4Si", "space_group": "P2_13", "share_of_atoms": 0.43, "formation_energy_eV_per_atom": -0.081, "structure_is_from": "our own calculations"}, {"formula": "Cu9Al4", "space_group": "P-43m", "share_of_atoms": 0.406, "formation_energy_eV_per_atom": -0.23, "structure_is_from": "the Materials Project"}, {"formula": "Si", "share_of_atoms": 0.164}], "energy_above_that_mixture_meV_per_atom": 91}, "notes_on_the_results": {"notes": ["No lower state came from starting with parallel spins.", "Its electrons could fill whole bands, but these overlap the next by at least 1.92 eV."]}, "run_times": {"relaxation_and_ground_state": ["The learned potential PET-MAD, first guess at the structure, which DFT may not use (16 atoms): 12 s on 4 vCPUs (AMD EPYC).", "r²SCAN single point, 2 runs (16 atoms): 15 s (180 k-points, light settings) and 22 s (60 k-points, spin-polarised) on 4 vCPUs (AMD EPYC).", "r²SCAN single point, 3 runs (16 atoms): from 8 s (180 k-points, spin-polarised, light settings) to 13 s (448 k-points) on 16 vCPUs (AMD EPYC), summing to 30 s.", "r²SCAN relaxation (16 atoms, 210 k-points, 5 steps): 14 s on 16 vCPUs (AMD EPYC).", "r²SCAN single point with band energies (16 atoms, 240 k-points, bands at 228 k-points): 17 s on 16 vCPUs (AMD EPYC).", "Together these used 20 vCPU-minutes."]}}